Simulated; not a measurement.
{"formula": "BiScO3", "space_group": "R3c", "property": "point defect", "of": {"defect": "Sn on Bi's site"}, "method": {"name": "DD-RSH-CAM supercell at one k-point, with the atoms held where r²SCAN left them after a search in PBEsol, and corrected for its size", "program": "VASP 6.6.1, with our DFT code for the band gap and the permittivities, and pydefect 0.10.1 for the correction", "known_error": "Seventeen donors' levels were 0.19 eV from measured ones on average, but the six deeper than 0.1 eV were 0.4 off and the worst 1.7."}, "notes": ["Charges from +1 to −1 were calculated, in a supercell of 60 atoms whose images lie 10.0 Å apart. There, at one mean-value k-point, away from Γ, VASP relaxed nine defect structures with PBEsol, and then, with r²SCAN, the best at each charge that the defect held. A relaxation stops, often at its first step in the second functional, once it is predicted to gain under 4 meV more in the first or 8 meV in the second, and that gain is counted. One that runs out of steps may have up to 50 meV left. The size correction (after Kumagai and Oba) uses a static permittivity of 26 to 40 by axis.", "Only the nearest neighbours are listed, so longer bonds may be left out.", "In our tests on nine oxides of Zn, Cd or main-group metals, DD-RSH-CAM's gap was always wider than the measured one, by 0.7 eV on average. So this gap may be too wide, and levels may lie nearer one edge or both than is given.", "The remaining notes are on the crystal's structure and ground state.", "With spin–orbit coupling a gap in r²SCAN is usually too narrow, so it needn't be nearer the real one than the gap without."], "caution": "Some of these results are doubtful; see the notes after them.", "structure": {"cell": {"a": 5.756, "c": 14.423}, "sites": [["Bi", "6a", 0, 0, 0], ["Sc", "6a", 0, 0, 0.2148], ["O", "18b", 0.1013, 0.359, 0.2772]], "relaxed_in": "r²SCAN", "starting_structure": "a calculated one from the Materials Project"}, "values": {"host_band_gap_eV": 4.88, "stable_charges": [1, -1], "transition_levels": [{"charges": "+1/-1", "above_valence_band_eV": 2.91, "below_conduction_band_eV": 1.97}]}, "ground_state": {"method": "r²SCAN", "program": "our DFT code", "energy_above_hull_meV_per_atom": 27, "magnetic_order": "none"}, "notes_on_the_results": {"notes": ["VASP then ran DD-RSH-CAM on three of the defect's structures and on the perfect cell, with the atoms held. Those are the states that were stable in r²SCAN or might become so, and the hybrid hasn't tested any other charge. The valence-band top is the perfect cell's highest level, moved by r²SCAN's step from its k-point to the true top, and the gap of 4.9 eV is DD-RSH-CAM's by our DFT code. These values leave out spin–orbit coupling, which narrows the ground state's gap by 0.46 eV. DD-RSH-CAM's share of exact exchange falls from 100% at short range to 18% at long range, which is the inverse of the crystal's electronic permittivity, and is half way between at 0.3 Å.", "As the Fermi level rises through the gap, the defect's charge goes from +1 to −1. (+1/−1) lies 2.91 eV above the valence-band top and 1.97 eV below the conduction-band bottom. It takes more than one electron at once (negative U), and there the charge 0 lies 0.48 eV higher.", "Counting from the valence-band top, the study from r²SCAN's energies, in HSE06's gap of 4.3 eV, has (+1/−1) at 2.49 eV. That puts (+1/−1) 1.80 eV below HSE06's conduction-band bottom.", "At a charge of −1, it has 6 O at 2.29 to 2.69 Å, where Bi had 6 O at 2.26 to 2.56 Å. At a charge of +1, it has 6 O at 2.15 Å, where Bi had 6 O at 2.26 to 2.56 Å.", "Another form of this crystal is 2 meV per atom lower, so this one may be unstable to a distortion that this supercell can't hold.", "The remaining notes are on the crystal's structure and ground state.", "Without spin–orbit coupling, a wide gap in r²SCAN of an oxide of Bi is typically within about 10% of the measured edge of absorption."]}, "run_times": {"this_property": ["Our DFT code, r²SCAN DFPT permittivity and Born charges with their ground state (10 atoms, 4×4×4 k-mesh, further k-points of its own for the field's response): 18 s on 4 vCPUs (AMD EPYC).", "Our DFT code, RPA@r²SCAN dielectric matrix at one q-point with its ground state (10 atoms, 4 k-points, 1,238 empty bands, 150 eV screening cutoff): 11 s on 16 vCPUs (AMD EPYC).", "Our DFT code, DD-RSH-CAM single point (10 atoms, 50 k-points): 22 s on 16 vCPUs (Intel Xeon).", "Our DFT code, DD-RSH-CAM's screened stand-in single point with band energies (10 atoms, 50 k-points, bands at 4 k-points): 36 s on 16 vCPUs (Intel Xeon).", "Our DFT code, r²SCAN single point (10 atoms, 4×4×4 k-mesh): 10 s on 4 vCPUs (Intel Xeon).", "Our DFT code, HSE06 single point with band energies (10 atoms, 50 k-points, bands at 4 k-points): 23 s on 16 vCPUs (AMD EPYC).", "Our DFT code, r²SCAN single point with band energies (10 atoms, 5×5×5 k-mesh, bands at 4 k-points): 6 s on 4 vCPUs (AMD EPYC 9R45).", "Our DFT code, r²SCAN DFPT Γ-point phonons, permittivity and Born charges with their ground state (10 atoms, 4×4×4 k-mesh, further k-points of its own for the field's response): 18 s on 16 vCPUs (AMD EPYC).", "pydefect, finite-size charge corrections, 10 runs: 2 to 3 s each on 4 vCPUs (AMD EPYC), summing to 27 s.", "Its runs, timed or not, include those on the perfect crystal, and the semilocal search for the defect's structures."]}}